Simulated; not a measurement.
{"formula": "TaPtSe5", "space_group": "Cmcm", "property": "relaxed structure and formation energy", "method": {"name": "r²SCAN+rVV10", "program": "dft", "known_error": "On layered crystals in our tests, it missed measured formation enthalpies by 0.08 eV per atom and volumes by 1.9% on average. Its competing phases and elements may have used any of our builds. Put on one zero, their energies agreed within 0.13 meV per atom in nine of ten, but about one magnetic run in fifty ended in another state."}, "notes": ["A learned potential took the relaxation's first steps, and DFT finished it. No distortion of lower symmetry was looked for, except any that an order of spins or orbitals brings, so the crystal may be unstable against one.", "The values with spin–orbit coupling rest on a further run, with no atom moved. All the others leave it out.", "The hull is built from a list of measured and predicted phases of these elements, in the same method. Most of those were relaxed by a learned potential and then loosely by DFT, which in a few left the potential's cell as it was.", "In our tests the cohesive energies of 22 transition metals missed by 0.4 eV per atom on average, and a compound carries its elements' errors in proportion.", "The states at the Fermi level are averaged over about 0.1 eV.", "A label such as Se1 counts that element's sites, in the structure's order.", "The formation energy is relative to fcc Pt, bcc Ta and trigonal Se.", "Our list of phases has no other structure of this formula, so none was compared."], "structure": {"cell": {"a": 3.51, "b": 12.692, "c": 14.294}, "sites": [["Pt", "4a", 0, 0, 0], ["Ta", "4c", 0, 0.4947, 0.25], ["Se", "4c", 0, 0.8418, 0.25], ["Se", "8f", 0, 0.1027, 0.1483], ["Se", "8f", 0, 0.3923, 0.0809]], "relaxed_in": "r²SCAN+rVV10", "before_relaxation": {"source": "a guess, made by putting other elements into another crystal's structure, and relaxing or resizing it with learned potentials", "space_group": "Cmcm", "cell": {"a": 3.551, "b": 12.952, "c": 14.47}, "sites": [["Pt", "4a", 0, 0, 0], ["Ta", "4c", 0, 0.4915, 0.25], ["Se", "4c", 0, 0.8446, 0.25], ["Se", "8f", 0, 0.0979, 0.1489], ["Se", "8f", 0, 0.3961, 0.0805]]}}, "values": {"formation_energy_eV_per_atom": -0.602, "energy_above_hull_meV_per_atom": 24, "cohesive_energy_eV_per_atom": 4.6, "band_gap_eV": 0.0, "states_at_fermi_level_per_eV_per_atom": 0.2, "unenhanced_sommerfeld_coefficient_mJ_per_K2_per_mol_of_atoms": 0.47, "density_g_per_cm3": 8.04, "volume_Å3_per_atom": 22.74, "magnetic_order": "none", "formation_energy_with_spin_orbit_eV_per_atom": -0.597, "band_gap_with_spin_orbit_eV": 0.0, "states_at_fermi_level_with_spin_orbit_per_eV_per_atom": 0.2, "dimensions_of_bonding": 2, "is_polar": false, "nearest_neighbours_Å": {"Pt–Se": 2.49, "Ta–Se": 2.62}, "neighbours": {"Pt": "6 Se (2 at 2.49 and 4 at 2.51 Å) [PtSe₆ octahedron, angles 84 to 96°]", "Ta": "8 Se (2 at 2.62, 4 at 2.66 and 2 at 2.74 Å)", "Se1": "2 Ta at 2.62 Å (84° apart) and 4 Se at 3.05 Å", "Se2": "1 Pt at 2.49 Å, 2 Ta at 2.66 Å and 1 Se at 2.91 Å", "Se3": "2 Pt at 2.51 Å, 1 Ta at 2.74 Å and 2 Se at 3.05 Å"}, "shortest_distances_of_other_pairs_Å": {"Pt–Pt": 3.51, "Ta–Ta": 3.51, "Pt–Ta": 3.98}, "lowest_mixture_of_other_formulas": [{"formula": "TaSe3", "space_group": "P2_1/m", "share_of_atoms": 0.571, "formation_energy_eV_per_atom": -0.762, "structure_is_from": "the Materials Project"}, {"formula": "PtSe2", "space_group": "P-3m1", "share_of_atoms": 0.429, "formation_energy_eV_per_atom": -0.443, "structure_is_from": "the Materials Project"}], "energy_above_that_mixture_meV_per_atom": 24}, "notes_on_the_results": {"notes": ["Through its 6 Se, Pt shares edges with 2 Pt and 4 Ta. Through its 8 Se, Ta shares faces with 2 Ta, and edges with 4 Pt.", "The strongest bonds, judged by their lengths, form layers, and the shortest contact between those is Se–Se at 3.79 Å.", "The relaxed crystal is itself among the listed phases, one built by analogy with a form of TaPtTe₅.", "No lower state came from starting with parallel spins.", "Its electrons could fill whole bands, but these overlap the next by at least 1.67 eV."]}, "run_times": {"relaxation_and_ground_state": ["The learned potential PET-MAD, first guess at the structure, which DFT may not use (14 atoms): 12 s on 4 vCPUs (AMD EPYC).", "r²SCAN+rVV10 single point (14 atoms, 40 k-points, spin-polarised): 25 s on 4 vCPUs (AMD EPYC).", "r²SCAN+rVV10 single point, 3 runs (14 atoms, 180 k-points, light settings): from 9 s to 13 s (spin-polarised) on 16 vCPUs, summing to 33 s.", "r²SCAN+rVV10 relaxation, 2 runs (14 atoms): 25 s (324 k-points, 5 steps) and 29 s (225 k-points, 8 steps) on 16 vCPUs (AMD EPYC).", "r²SCAN+rVV10 single point with band energies (14 atoms, 160 k-points, bands at 152 k-points): 21 s on 16 vCPUs (AMD EPYC).", "r²SCAN+rVV10 single point with density of states (14 atoms, 54 k-points, 432-point k-mesh for the density of states): 15 s on 16 vCPUs (Intel Xeon).", "r²SCAN+rVV10+SOC single point with density of states (14 atoms, 54 k-points, 432-point k-mesh for the density of states): 45 s on 16 vCPUs (AMD EPYC).", "Together these used 47 vCPU-minutes."]}}